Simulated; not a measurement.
{"material": "amorphous Si₆₉Al₂₅La₆ oxynitride with 55% N", "family": "silicate glasses and oxynitrides", "design": {"base": "Si", "second": "La", "second_percent": 6, "third": "Al", "third_percent": 25, "fourth": null, "fourth_percent": 0, "nitrogen": 55}, "nominal_atomic_percent": {"Al": 10.22, "La": 2.45, "N": 32.52, "O": 26.61, "Si": 28.2}, "method": "One cell of this glass, which learned potentials quenched from the melt and DFT then relaxed. One cell's values scatter about the glass's. Springs kept the hot anions from pairing. So fast a quench leaves more disorder than a real glass has, and the composition may really crystallise or unmix. VASP then calculated the cells in r²SCAN+rVV10 at one k-point, without spin. A cell counts as relaxed if no force is over 0.15 eV/Å. A learned potential proposes how the ions follow a strain or a field, and directions in which it slides are pinned. That can leave one cell's modulus a fifth too high. The moduli are Voigt's averages, an upper bound. Neighbours are counted within 1.32 times the cation's usual distance to its three nearest anions, and their means are over the cations. The mean bond length averages each kind of bond's median. The formation energy is from the elements' crystals and molecules, whose runs had their own cutoff and k-meshes, with no correction. The electrons' responses are plain r²SCAN's. The spectrum is of independent electrons on a finer mesh, with the empty bands raised by HSE06's shift. Tauc's line is fitted where α is 30,000 to 200,000 per cm, and no gap is given where it ends well below the cells' lowest transitions. The index is at 633 nm, from ε∞ in a finite field, with that spectrum's dispersion.", "check_against_measurements": {"summary": "Against measurements on dense films and bulk glasses of oxides and oxynitrides, this method's mean error, and its root-mean-square error in a change, were: density 1% low and 5% (45 cases); Young's modulus 18% low and 21% (29 cases); index 1% high and 3% (34 cases); dielectric constant κ 3% low and 37% (76 cases); Tauc gap 13% low and 23% (31 cases, and 1 with no value). Over amorphous materials of all sorts, they were 1% high and 2% for 50 bond lengths, and 1% high and 13% for 53 coordination numbers. No formation energy or thermal conductivity was compared.", "properties": {"density": {"bar": "met", "least_change_taken_as_resolved": "12%"}, "Young's modulus": {"bar": "missed, with an error in a change of 21% (23% among films), against a bar of 11% and 64% for predicting no change", "least_change_taken_as_resolved": "26%"}, "refractive index": {"bar": "missed, with an error in a change of 4.1% among films, against a bar of 3.5% and 19% for predicting no change", "least_change_taken_as_resolved": "7%"}, "dielectric constant κ": {"bar": "missed, with an error in a change of 37% (45% among films), against a bar of 15% and 90% for predicting no change", "least_change_taken_as_resolved": "57%"}, "Tauc gap": {"bar": "missed, with an error in a change of 23%, against a bar of 9% and 39% for predicting no change", "least_change_taken_as_resolved": "26%"}, "mean bond length": {"bar": "missed, with an error in a change of 2.7% among films, against a bar of 2% and 22% for predicting no change", "least_change_taken_as_resolved": "4%"}, "mean coordination number": {"bar": "missed, with an error in a change of 13% (15% among films), against a bar of 10% and 69% for predicting no change", "least_change_taken_as_resolved": "17%"}}}, "atoms_in_the_cell": {"Al": 10, "La": 3, "N": 33, "O": 26, "Si": 28}, "density_g_per_cm3": 3.296, "mean_coordination": 4.415, "mean_bond_length_angstrom": 1.875, "formation_energy_ev_per_atom": -1.963, "static_dielectric_constant": 11.314, "refractive_index": 1.878, "tauc_gap_ev": 4.774, "electronic_dielectric_constant": 3.455, "hse06_gap_between_levels_at_gamma_ev": 4.476, "failures": ["It gave no elastic constants. They came out unstable, which this method's noise can cause."], "structure_from_the_learned_potential": {"cubic_cell_side_angstrom": 10.577, "positions_angstrom": {"Al": [[5.374, 4.984, 3.136], [1.642, 8.802, 0.349], [10.005, 4.184, 1.404], [8.476, 1.783, 5.52], [0.112, 9.784, 2.201], [6.113, 9.458, 7.401], [2.346, 4.474, 2.765], [10.284, 2.263, 3.428], [7.678, 3.295, 3.09], [2.376, 3.484, 5.37]], "La": [[3.152, 7.601, 8.293], [0.715, 10.469, 5.769], [5.622, 4.518, 7.208]], "N": [[9.194, 6.557, 8.025], [1.183, 1.77, 9.466], [6.319, 2.582, 8.546], [4.998, 8.975, 5.911], [7.513, 5.682, 6.282], [8.899, 1.46, 9.655], [6.389, 5.522, 1.379], [8.922, 2.517, 7.238], [1.645, 8.732, 2.154], [2.925, 10.414, 4.025], [9.198, 9.408, 3.213], [9.907, 5.397, 10.558], [5.267, 6.117, 4.654], [8.392, 1.668, 3.617], [1.665, 5.206, 4.458], [5.402, 9.056, 9.099], [2.274, 2.76, 3.634], [10.389, 2.288, 1.306], [10.448, 2.069, 5.238], [9.808, 4.109, 3.222], [5.21, 3.777, 0.035], [1.487, 3.107, 7.021], [7.631, 7.187, 10.187], [10.125, 4.697, 6.02], [3.861, 5.165, 2.114], [4.576, 6.62, 10.115], [7.7, 8.604, 7.103], [10.151, 10.121, 7.989], [0.372, 10.333, 0.298], [7.948, 3.245, 1.201], [4.486, 8.406, 3.237], [7.16, 7.71, 4.299], [9.752, 6.802, 4.724]], "O": [[1.237, 4.848, 1.389], [6.798, 2.709, 5.612], [2.929, 9.418, 9.917], [8.211, 0.436, 1.35], [7.287, 4.899, 3.692], [1.492, 7.139, 10.193], [3.627, 3.085, 8.601], [6.165, 6.794, 8.075], [8.698, 6.951, 2.237], [8.788, 0.007, 5.745], [4.717, 10.047, 1.136], [2.336, 7.904, 4.711], [7.597, 4.714, 9.496], [3.293, 6.072, 6.569], [1.724, 4.606, 9.375], [7.335, 0.33, 7.789], [0.662, 0.639, 3.166], [5.672, 3.097, 3.353], [4.192, 3.417, 5.556], [4.947, 0.981, 5.203], [2.885, 10.384, 6.712], [4.478, 1.027, 9.796], [6.496, 8.275, 1.502], [2.468, 1.258, 1.453], [6.483, 10.284, 3.158], [0.958, 6.955, 6.665]], "Si": [[4.697, 5.362, 0.676], [8.049, 0.128, 2.954], [8.711, 5.957, 9.537], [5.377, 2.489, 4.864], [10.393, 5.159, 4.397], [7.827, 1.905, 8.356], [5.413, 7.858, 4.604], [5.977, 7.468, 9.592], [3.942, 10.32, 5.497], [8.757, 7.816, 3.686], [5.544, 9.298, 2.272], [6.859, 4.185, 0.298], [1.008, 5.586, 10.475], [2.135, 6.492, 5.524], [1.11, 1.382, 0.559], [1.976, 3.107, 8.63], [8.641, 9.966, 7.238], [7.387, 6.96, 1.286], [2.288, 1.174, 3.103], [10.376, 3.107, 6.563], [8.789, 1.816, 0.714], [6.995, 6.054, 4.779], [10.003, 6.283, 6.518], [10.364, 0.562, 9.294], [4.931, 2.533, 9.455], [4.426, 10.051, 10.127], [2.802, 8.768, 3.369], [7.656, 6.977, 7.308]]}}, "structure_relaxed_by_dft": {"cubic_cell_side_angstrom": 10.581, "positions_angstrom": {"Al": [[5.364, 4.973, 3.116], [1.64, 8.777, 0.38], [9.995, 4.194, 1.393], [8.487, 1.802, 5.495], [0.109, 9.775, 2.254], [6.133, 9.46, 7.394], [2.348, 4.464, 2.758], [10.249, 2.285, 3.384], [7.599, 3.259, 3.068], [2.388, 3.489, 5.373]], "La": [[3.149, 7.656, 8.269], [0.82, 0.212, 5.934], [5.584, 4.557, 7.239]], "N": [[9.193, 6.597, 8.011], [1.179, 1.737, 9.481], [6.317, 2.566, 8.542], [5.017, 8.957, 5.908], [7.478, 5.666, 6.286], [8.891, 1.438, 9.654], [6.387, 5.519, 1.358], [8.928, 2.509, 7.241], [1.638, 8.723, 2.192], [2.905, 10.409, 4.087], [9.158, 9.399, 3.185], [9.912, 5.395, 10.537], [5.237, 6.096, 4.639], [8.37, 1.666, 3.591], [1.692, 5.185, 4.48], [5.411, 9.081, 9.105], [2.308, 2.75, 3.65], [10.376, 2.283, 1.313], [10.393, 2.201, 5.186], [9.832, 4.151, 3.208], [5.205, 3.791, 10.575], [1.473, 2.997, 6.999], [7.637, 7.204, 10.195], [10.153, 4.754, 6.055], [3.853, 5.166, 2.093], [4.582, 6.625, 10.089], [7.72, 8.61, 7.046], [10.164, 10.099, 8.005], [0.367, 10.315, 0.333], [7.94, 3.248, 1.184], [4.476, 8.418, 3.239], [7.144, 7.671, 4.288], [9.765, 6.823, 4.744]], "O": [[1.246, 4.813, 1.36], [6.811, 2.707, 5.597], [2.925, 9.411, 9.953], [8.174, 0.439, 1.335], [7.261, 4.865, 3.684], [1.511, 7.12, 10.201], [3.613, 3.072, 8.584], [6.181, 6.839, 8.068], [8.694, 6.94, 2.246], [8.891, 0.039, 5.731], [4.725, 10.067, 1.137], [2.401, 7.869, 4.749], [7.6, 4.735, 9.473], [3.326, 6.029, 6.622], [1.693, 4.573, 9.333], [7.357, 0.325, 7.746], [0.651, 0.653, 3.202], [5.65, 3.07, 3.34], [4.198, 3.408, 5.578], [4.967, 0.972, 5.203], [2.986, 10.395, 6.795], [4.445, 1.036, 9.799], [6.478, 8.268, 1.495], [2.459, 1.24, 1.473], [6.472, 10.277, 3.165], [1.023, 6.963, 6.695]], "Si": [[4.694, 5.373, 0.658], [8.034, 0.118, 2.94], [8.715, 5.988, 9.528], [5.377, 2.484, 4.873], [10.408, 5.173, 4.407], [7.826, 1.892, 8.351], [5.4, 7.84, 4.595], [5.982, 7.489, 9.597], [3.978, 10.305, 5.518], [8.745, 7.813, 3.695], [5.534, 9.296, 2.271], [6.857, 4.186, 0.265], [1.01, 5.562, 10.454], [2.186, 6.462, 5.544], [1.102, 1.36, 0.575], [1.961, 3.062, 8.623], [8.677, 9.959, 7.198], [7.388, 6.963, 1.285], [2.291, 1.164, 3.125], [10.344, 3.16, 6.562], [8.778, 1.811, 0.704], [6.963, 6.017, 4.777], [10.055, 6.344, 6.538], [10.347, 0.514, 9.33], [4.923, 2.527, 9.444], [4.423, 10.062, 10.133], [2.793, 8.763, 3.41], [7.653, 6.986, 7.274]]}}, "run_times": ["melt and quench on the learned potential PET-MAD-S 1.6 (with VASP's single points, to correct its pressure), 6 runs (98 to 103 atoms): 6,658 to 10,294 s each on 4 vCPUs (AMD EPYC).", "r²SCAN+rVV10 relaxation in VASP, 6 runs (98 to 103 atoms): 200 to 528 s each on 16 vCPUs (AMD EPYC, Intel Xeon).", "r²SCAN response to a field in VASP, 4 runs (98 to 103 atoms): 712 to 1,499 s each on 16 vCPUs (AMD EPYC, Intel Xeon).", "r²SCAN+rVV10 force constants in VASP, 4 runs (98 to 103 atoms): 482 to 870 s each on 16 vCPUs (AMD EPYC, Intel Xeon).", "r²SCAN+rVV10 elastic constants in VASP, 5 runs (98 to 103 atoms): 563 to 811 s each on 16 vCPUs (AMD EPYC, Intel Xeon).", "HSE06 levels in VASP, 4 runs (98 to 103 atoms): 73 to 141 s each on 16 vCPUs (AMD EPYC, Intel Xeon).", "r²SCAN optical spectrum in VASP, 4 runs (98 to 103 atoms): 336 to 781 s each on 16 vCPUs (AMD EPYC, Intel Xeon).", "r²SCAN+rVV10 elastic constants in VASP, with no result: 893 s on 16 vCPUs (AMD EPYC)."]}